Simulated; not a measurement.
{"formula": "H3PO3", "space_group": "Pna2_1", "property": "Bader charges", "method": {"name": "r²SCAN+rVV10, with Bader's analysis of the density", "program": "our DFT code", "known_error": "In our tests on over 100 crystals, our DFT code's and VASP's mean charges of an element differed by 0.01 e in the median, and by about 0.3 e at most, in perchlorates, where our DFT code's match a calculation with all the electrons."}, "notes": ["Sites are numbered by element in the order of the structure's list, and are given only where an element's atoms differ by 0.05 e or more.", "A Bader charge is not an oxidation state: in a salt it's usually smaller, and in an alloy it also counts how the atoms share the space.", "Our own script averages the atoms' charges, and gives any maximum of the density on a bond between two like atoms of a non-metal or metalloid to those atoms.", "The remaining notes are on the crystal's structure and ground state.", "In a crystal of molecules, the gap in r²SCAN+rVV10 was typically 35 to 45% narrower than by G₀W₀ in our tests."], "caution": "The crystal's structure or ground state is in some doubt; see the notes after the results.", "structure": {"cell": {"a": 7.05, "b": 11.937, "c": 6.6}, "sites": [["H", "4a", 0.0109, 0.1513, 0], ["H", "4a", 0.0361, 0.2339, 0.4462], ["H", "4a", 0.0896, 0.5623, 0.4394], ["H", "4a", 0.1768, 0.9791, 0.7749], ["H", "4a", 0.2077, 0.5977, 0.866], ["H", "4a", 0.1973, 0.3093, 0.734], ["P", "4a", 0.0185, 0.8774, 0.2986], ["P", "4a", 0.0474, 0.623, 0.7513], ["O", "4a", 0.0098, 0.2545, 0.2998], ["O", "4a", 0.0377, -0.0024, 0.77], ["O", "4a", 0.1059, 0.6321, 0.5249], ["O", "4a", 0.0872, 0.2035, 0.6643], ["O", "4a", 0.1031, 0.4635, 0.291], ["O", "4a", 0.2356, 0.8829, 0.2581]], "relaxed_in": "r²SCAN+rVV10", "starting_structure": "a calculated one from the Materials Project"}, "values": {"mean_charges_e": {"H": 0.27, "P": 3.66, "O": -1.49}, "charges_of_unlike_sites_e": {"H1": -0.54, "H2": 0.68, "H3": 0.68, "H4": 0.68, "H5": -0.55, "H6": 0.68, "O1": -1.48, "O2": -1.47, "O3": -1.47, "O4": -1.52, "O5": -1.53, "O6": -1.47}, "mean_basin_volumes_Å3": {"H": 3.8, "P": 3.8, "O": 17.9}}, "ground_state": {"method": "r²SCAN+rVV10", "program": "our DFT code", "energy_above_hull_meV_per_atom": 6, "magnetic_order": "none"}, "notes_on_the_results": {"notes": ["The remaining notes are on the crystal's structure and ground state.", "Learned potentials relaxed some other structures of this formula and put them higher, and DFT didn't calculate them, so one may still be lower."]}, "run_times": {"this_property": ["Our DFT code, r²SCAN+rVV10 single point with Bader charges (56 atoms, 72 k-points): 42 s on 16 vCPUs (AMD EPYC)."]}}